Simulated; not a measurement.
{"formula": "CaMgSi", "space_group": "Pnma", "property": "relaxed structure and ground state", "method": {"name": "r²SCAN+D4", "program": "dft", "in_general": "The crystal is relaxed with density functional theory in a plane-wave PAW code, using r²SCAN+D4, with spin. That is r²SCAN, a meta-GGA functional, with the D4 correction for dispersion forces. DFT starts from a learned potential's guess (PET-MAD or PET-OMat) where that lies near the starting structure, and from the starting structure too where the guess goes far. A few collinear magnetic orders are tried wherever a moment survives, and the relaxation keeps the starting symmetry unless such an order lowers it. All this is at 0 K, for perfectly ordered crystals, without zero-point energy, spin–orbit coupling or a Hubbard U. D4 adds an attraction between pairs of atoms, whose strength goes by their elements, their numbers of neighbours and their estimated charges, and a term for triples. For many elements the pairs' strength can change abruptly with the number of neighbours, which put steps of up to 40 meV per atom in the energies of their measured crystals as we scaled the cells. Such steps turned up with Be, Na, Mg, K, Ca, Cr, Mn, Fe, Co, Ni, Rb, Sr, Tc, Ru, Pd, In, Sn, Cs, Ba, Eu, Re, Os, Tl and Pb, though seldom with some of them. Smaller ones, of up to about 7 meV per atom, also turned up with some of the other elements, most often Mo and W."}, "notes": ["The dispersion term of r²SCAN+D4 can change abruptly with an atom's number of neighbours. As we scaled measured crystals' cells, this put steps of up to 29 meV per atom in the energies of some with Mg, and of up to 25 meV per atom in the energies of some with Ca. We didn't check this crystal or its elements' references for such a step. One could make its cell and energy wrong."], "structure": {"cell": {"a": 7.453, "b": 4.417, "c": 8.246}, "sites": [["Ca", "4c", 0.0187, 0.25, 0.1813], ["Mg", "4c", 0.1438, 0.25, 0.5641], ["Si", "4c", 0.271, 0.25, 0.8862]], "relaxed_in": "r²SCAN+D4", "starting_structure": "a measured one from the Crystallography Open Database", "before_relaxation": {"space_group": "Pnma", "cell": {"a": 7.475, "b": 4.427, "c": 8.315}, "sites": [["Ca", "4c", 0.0194, 0.25, 0.1808], ["Mg", "4c", 0.1442, 0.25, 0.5638], ["Si", "4c", 0.2707, 0.25, 0.8856]]}}, "values": {"volume_Å3_per_atom": 22.62, "density_g_per_cm3": 2.26, "formation_energy_eV_per_atom": -0.494, "band_gap_eV": 0.15, "least_direct_gap_eV": 0.16, "magnetic_order": "none"}, "measured": ["Measured at an unlisted temperature: a = 7.475 Å, b = 4.427 Å and c = 8.315 Å (Whalen et al., Chemistry of Materials, 2010; COD 4000954). The relaxed volume is 1.4% smaller. In the measured cell, the relaxed fractional coordinates put every atom within 0.01 Å of its measured place."], "notes_on_the_results": {"notes": ["Relaxed CaMgSi: space group Pnma, 12 atoms in the primitive cell, 22.62 Å³ per atom, 2.26 g/cm³", "Neighbours: Ca has 5 Si (1 at 3.08, 2 at 3.14 and 2 at 3.19 Å), 6 Mg at 3.28 to 3.48 Å and 2 Ca at 3.73 Å. Mg has 4 Si (2 at 2.73, 1 at 2.81 and 1 at 2.82 Å), 2 Mg at 3.25 Å and 6 Ca at 3.28 to 3.48 Å. Si has 4 Mg (2 at 2.73, 1 at 2.81 and 1 at 2.82 Å) and 5 Ca (1 at 3.08, 2 at 3.14 and 2 at 3.19 Å).", "Formation energy: −0.494 eV per atom, from fcc Ca (space group Fm-3m), hcp Mg (space group P6_3/mmc) and Si (space group Fd-3m).", "Magnetism: no moments survive from a start with parallel spins.", "Band gap (r²SCAN+D4): 0.15 eV, indirect, from Γ to the zone-boundary point k = (0, 0.5, 0.5). The least direct gap is 0.16 eV, at Γ. Here k is in the reciprocal axes of the conventional cell."]}, "run_times": {"this_calculation": ["r²SCAN+D4 single point, 4 runs (12 atoms): from 9 s (54 k-points, light settings) to 28 s (45 k-points, spin-polarised) on 4 vCPUs (Intel Xeon), summing to 70 s.", "r²SCAN+D4 relaxation (12 atoms, 72 k-points, 5 steps): 10 s on 16 vCPUs (Intel Xeon).", "r²SCAN+D4 single point with band energies (12 atoms, 90 k-points, bands at 120 k-points): 7 s on 16 vCPUs (AMD EPYC).", "r²SCAN+D4 single point with band energies (12 atoms, 90 k-points, bands at 32 k-points): 23 s on 4 vCPUs (Intel Xeon).", "Together these used 11 vCPU-minutes."]}}